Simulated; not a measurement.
{"formula": "La4Rh7Sb6", "space_group": "Im-3m", "property": "optical response and colour of a metal", "method": {"name": "r²SCAN", "program": "dft", "known_error": "In our tests on 21 metals, its reflectance near 633 nm missed the measured one by 4 percentage points in the median, but by 19 to 28 in copper, TiN and AuAl₂, and in an earlier test by 38 in VN."}, "notes": ["The spectrum is that of independent particles, without local fields or spin–orbit coupling. The free electrons' damping isn't calculated, but taken as 0.1 eV. The transitions between bands are smeared by 0.1 eV, and their lifetimes, which would smooth peaks and dips, are left out.", "A reflectance is a flat surface's at normal incidence, and the colour is that of its mirror reflection in daylight. They and ε are means over polarisations. The film is free-standing and has that mean ε, and the sunlight is AM1.5G. The sphere is far smaller than the wavelength, and a value for a range is a mean over photon energy. The dip is the lowest clear local minimum from 390 to 750 nm, and its place is only rough.", "r²SCAN misplaces the f levels of La, so the transitions from or to them are unreliable.", "The lowest plasmon is taken as the first energy at which ε₁ rises through zero with an ε₂ under 2, or under 5 if that zero is sharp. The strongest peak of energy loss can lie far higher. Over 8 eV ε₁ often grazes zero, so the plasmon can be many eV wide, and another zero could have counted. Its energy hasn't been tested against measurement."], "values": {"unscreened_plasma_energy_of_free_electrons_eV": 2.17, "lowest_plasmon_eV": 14.96, "interband_onset_eV": null, "reflectance_percent": {"450 nm": 43, "550 nm": 43, "633 nm": 49, "650 nm": 50}, "permittivity_at_633_nm": {"ε1": 0.56, "ε2": 15}, "dip_in_reflectance": {"wavelength_nm": 510, "reflectance_percent": 38}, "interband_ε2": {"0.5 eV": 65, "0.75 eV": 47, "1 eV": 30, "1.25 eV": 23, "1.5 eV": 23, "2 eV": 15, "3 eV": 12, "5 eV": 11}, "colour_CIELAB": {"L*": 72, "a*": 7, "b*": 1, "C*": 7}, "sunlight_absorbed_by_an_opaque_piece_percent": 48, "daylight_through_a_10_nm_film_percent": 34, "absorption_of_a_small_sphere_in_water_um2_per_um3": {"400 to 700 nm": 16, "700 to 1350 nm": 6.0}, "mean_interband_ε2_from_800_to_2500_nm": 35}, "structure": {"cell": {"a": 8.992}, "sites": [["La", "8c", 0.25, 0.25, 0.25], ["Rh", "2a", 0, 0, 0], ["Rh", "12d", 0.25, 0, 0.5], ["Sb", "12e", 0.3243, 0, 0]], "relaxed_in": "r²SCAN", "starting_structure": "a calculated one from the Alexandria database"}, "ground_state": {"method": "r²SCAN", "program": "dft", "energy_above_hull_meV_per_atom": 32, "magnetic_order": "none"}, "notes_on_the_results": {"notes": ["The mean ε₁ first rises through zero at 0.34 eV, but with an ε₂ of 82 that is too damped to count as a plasmon. The lowest zero that is sharp, or has little loss, is the plasmon at 14.96 eV.", "Up to 8 eV, the mean ε₂ of the transitions between bands has a local peak of 14 at 2.8 eV. It is already over 1 at 0.3 eV, the lowest energy that is looked at, so no onset is given. A clear window, in which it stays under 1 just above the plasmon, is looked for only where the plasmon lies under 5 eV.", "Between 0.5 and 5 eV, a small sphere of it in water absorbs with its most prominent peak at 2.32 eV, where its cross-section for each volume is 18 μm² per μm³ and ε is 2.1 + 11i. By 5 eV that cross-section has risen further, to 41. The sphere's plasmon needs ε₁ near −3.5 and a small ε₂."]}, "run_times": {"this_property": ["r²SCAN single point with independent-particle optics (17 atoms, 6×6×6 k-mesh, 314 bands, k·p interpolation between the k-points): 3.2 min on 4 vCPUs (Intel Xeon)."]}}